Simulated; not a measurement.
{"formula": "La3In", "space_group": "P6_3/mmc", "property": "electric field gradients and quadrupole couplings", "method": {"name": "r²SCAN", "program": "dft", "known_error": "In our tests on 74 crystals, none a known magnet or with a U, 83 quadrupole couplings lay typically 10% from the measured ones, but small ones can be far off, and in four salts with nearly degenerate d orbitals Fe's Mössbauer splittings were mostly 1.6 to 3 times too large."}, "notes": ["The gradients are for atoms at rest. Vzz is the tensor's principal value of largest size. A coupling is the size of eQVzz/h, for the isotope's tabulated quadrupole moment Q (Stone, IAEA, INDC(NDS)-0833, 2021).", "Spin–orbit coupling is left out, which can move the gradients at and beside In. In our tests it moved some heavy elements' by next to nothing, and Bi's in Bi₂Se₃ by over half.", "The gradients are those of the magnetic state, whose order, uneven filling of the orbitals or slight distortion can give a site a gradient or an asymmetry that the structure's symmetry forbids. Where it makes a site's atoms differ, the largest is given. An NQR line leaves out the hyperfine field of that order, which would split it."], "caution": "Some of these results are doubtful; see the notes after them.", "structure": {"cell": {"a": 7.325, "c": 5.676}, "sites": [["La", "6h", 0.8204, 0.6408, 0.25], ["In", "2c", "1/3", "2/3", 0.25]], "relaxed_in": "r²SCAN", "starting_structure": "a guess, made by putting other elements into another crystal's structure, and relaxing or resizing it with learned potentials"}, "values": {"sites": {"La": {"Vzz_1e21_V_per_m2": -6.4, "asymmetry": 0.71, "isotope": "139La", "quadrupole_coupling_size_MHz": 31.9, "highest_NQR_line_MHz": 6.47}, "In": {"Vzz_1e21_V_per_m2": -1.45, "asymmetry": 0.0, "Vzz_axis": "along c", "isotope": "115In", "quadrupole_coupling_size_MHz": 27.0, "highest_NQR_line_MHz": 4.51}}}, "ground_state": {"method": "r²SCAN", "program": "dft", "energy_above_hull_meV_per_atom": 0, "magnetic_order": "ferromagnetic", "kind_of_order_is_decided_in_this_method": false}, "notes_on_the_results": {"notes": ["By Löwdin's projections, In's p orbital along the axis of Vzz holds 0.73 electrons, and the two across it 0.80 each on average. These counts move charge from anions to cations, so they compare only between sites with like neighbours, and to about 0.03 electron. In our tests an imbalance of under 0.2 electron followed the gradient poorly.", "At La, a coarser mesh of k-points may change the gradient by up to a quarter, or by 0.04 × 10²¹ V/m² where it is small.", "The remaining notes are on the crystal's structure and ground state.", "The magnetic order is undecided, since the lowest states are too close to rank with confidence. DFT often gives a metal weak moments that the real one lacks, so this one's may not be real."]}, "run_times": {"this_property": ["r²SCAN single point with electric field gradients, 2 runs (8 atoms, spin-polarised): 29 s (891 k-points) and 49 s (1,815 k-points) on 16 vCPUs (AMD EPYC).", "r²SCAN single point (8 atoms, 441 k-points, spin-polarised): 60 s on 4 vCPUs (AMD EPYC).", "Together these used 25 vCPU-minutes."]}}